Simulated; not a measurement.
{"defect": "P in place of Si", "place": "0.9 Å into the amorphous SiO₂ from interface 2, Si₃N₄ under SiO₂", "stack": "SiO₂ on Si₃N₄", "series": ["an impurity on one Si site of amorphous SiO₂ (at atom Si153) in a stack of SiO₂ on Si₃N₄, by its element"], "model": "The clean cell has 264 atoms and is 11.3 × 11.3 Å in the plane. It repeats 14 Å of amorphous Si₃N₄ and 12 Å of amorphous SiO₂, with no vacuum. The two glasses are one small, fully bonded network, of about 2.8 g/cm³ in the nitride and 2.3 in the oxide. 7% of the nitride's atoms are H, which its band edges and permittivity leave out. The cell is one of 48 networks that were annealed by switching bonds under a model of springs, with 11 H atoms on chosen sorts of site. The learned potential PET-MAD relaxed the lowest, and r²SCAN chose among eight for a low energy, a clean gap and a usual density. The cell was aged until 47 anneals and pushes with PET-MAD proposed nothing that r²SCAN put 0.01 eV lower. r²SCAN then relaxed its atoms and its period. A real interface has many local structures, and this is only one.", "method": "Plane-wave PAW DFT in our DFT code, with waves that fade out about a cutoff of 510 eV and end at 561, the one k-point (¼, ¼, ¼) and 0.01 eV of Gaussian smearing. The meta-GGA r²SCAN and the screened hybrid HSE06 each relaxed all the atoms, at a fixed lattice. The learned potential PET-MAD, which knows no charge, relaxed 48 starts near this site and proposed 11 forms. Rough neutral single points, and then the relaxed states' orbitals, suggested which charges could be stable with the Fermi level between about -1.6 and 5.1 eV on HSE06's scale below. No charge past ±4 was tried, nor past ±2 in a cell that differs from the clean one only by an O atom or an added H. r²SCAN relaxed the likeliest forms, and some that were built by rule, with the charge +1, 0 or −1. In each charge that it held, it also relaxed any new form among the lowest two that another learned potential found from those forms and 32 or more distortions. That search had two rounds, whose starts and forms are counted together, repeats included. The second had more and other distortions, and handed up to twice as many forms to r²SCAN. HSE06 relaxed the lowest of them and further starts, with the charge +1, 0 or −1. Each charge's lowest state was then solved again, in every functional, with a free spin and a search for lower electronic states. A charge counts only if it stays at the defect. Its periodic images are removed by this study's own solution of Komsa and Pasquarello's model, with a Gaussian charge and a fitted dipole between layers of calculated permittivity, lined up at the far atoms. As a check, HSE06 relaxed each state again in a cell of twice the area, without that search. A layer's band edges are calculated apart, in the same functional on a k-mesh, and lined up by the potential at its inner atoms. They are the bulk material's, and lack a thin layer's confinement, though a monolayer's are those of the lone sheet. A crystal's have r²SCAN's shift from spin–orbit coupling, which nothing else has, and a glass's lie in the tails of its bands. No energy has vibrations or temperature.", "known_errors": "Against 10 measured levels of dangling bonds at Si and SiC under SiO₂, HSE06 was 0.58 eV off on average (28% of the gap). That failed our check, as it did no better between like cases than predicting no change. On Si its +1/0 levels were on average 0.31 eV too low (28%), and its 0/−1 levels 0.13 eV too high (12%). On SiC those of a C adatom over a second-layer C, which may not be the measured centre, were 2.01 eV too high (62%). Against 46 measured levels of main-group defects in bulk crystals, placed in the middle of such stacks' channels, HSE06 gave a value for 43, and was 0.13 eV off on average (7% of the gap). That missed our marks, but beat predicting no change between like cases. Against 24 measured levels of transition metals placed likewise, HSE06 was 0.18 eV off on average (13% of the gap). That passed our check. Against 9 measured levels in insulators, which are less surely assigned, HSE06 gave a value for 7, and was 0.54 eV off on average (8% of the insulator's calculated gap), mostly too low. That missed our marks, but beat predicting no change between like cases. Against 36 measured valence offsets at insulators, HSE06 was 0.73 eV off on average (36% of their size), mostly too low. That missed our marks, but beat predicting no change between like cases. HSE06's isotropic hyperfine couplings were a median of 22% from 9 measured ones. That missed our marks, but beat predicting no change between like cases. This stack's HSE06 barrier for holes from amorphous Si₃N₄ into amorphous SiO₂, as a mean over its interfaces, is 0.28 eV (11%) under one laboratory's measurement. At the nitride's K centre (a dangling bond on Si with three N behind it), HSE06 had the neutral's spin on that Si, as measured, at 6 of 6 sites, and the measured negative U at 2 of 6 sites (with no value at 1). The mean of its two levels was 1.22 eV too low (27% of the gap). This is no independent check. A 4×4 k-mesh moved r²SCAN's formation energies of seven defects by up to 0.03 eV (about 1%) in a stack on Si that is 12 Å wide, and a Si vacancy's by 0.18 eV (about 5%) in one of 11 Å. The search for forms had one round unless the method says two, and it can miss a lower one, above all in a glass. After one round, a harder search put some charge over 0.1 eV lower in r²SCAN in 18 of 70 random defects, by 0.55 eV on average (19% of those formation energies) and up to 1.3. After two, a third round did so in 8 of 50 others, by 0.47 eV on average (23% of those formation energies) and up to 1.0. A state with fewer than two unpaired electrons had our DFT code's light search for lower electronic states, and its standard one lowered none of 180 such states. In 139 defects, VASP's r²SCAN levels on the same structures differed by 0.02 eV on average (0.8% of the first layer's HSE06 gap).", "notes": ["The defect may have further levels in its own layer's wider gap, since a charge whose orbital lies in the bands of amorphous Si₃N₄ can't be kept on it here."], "conventions": "Edges, levels and orbitals count from each functional's own valence edge of amorphous Si₃N₄, where that layer comes nearest to the defect. A formation energy has the Fermi level there, and exchanges atoms with black P and Si. A solid element has its r²SCAN structure, a dense k-mesh, and no spin unless it's Cr, Mn, Fe, Co or Ni. Atoms keep their numbers in the clean stack. The near atoms' places count from the defect's centre, with z across the layers. Each is at its periodic image nearest that, so a bond may cross the cell's edge. An IAO charge is an atom's charge in our DFT code's intrinsic atomic orbitals. A distortion includes any shift of whole layers against each other, which so small a cell can exaggerate.", "the_site_in_the_clean_stack_in_HSE06": {"atoms": [{"atom": "Si153", "bonds_angstrom": ["O 1.621", "O 1.631", "O 1.643", "N 1.709"], "bond_angles_degrees": [95.8, 98.7, 106.1, 113.4, 114.9, 128.6], "iao_charge": 1.75}]}, "band_edges_eV": {"HSE06": {"amorphous Si₃N₄": {"valence": 0.0, "conduction": 4.44}, "amorphous SiO₂": {"valence": -2.33, "conduction": 5.14}}, "HISS": {"amorphous Si₃N₄": {"valence": 0.0, "conduction": 5.27}, "amorphous SiO₂": {"valence": -2.55, "conduction": 6.0}}, "TASK": {"amorphous Si₃N₄": {"valence": 0.0, "conduction": 4.51}, "amorphous SiO₂": {"valence": -2.29, "conduction": 6.21}}, "r²SCAN": {"amorphous Si₃N₄": {"valence": 0.0, "conduction": 3.55}, "amorphous SiO₂": {"valence": -2.11, "conduction": 4.25}}}, "lowest held charges as the Fermi level rises through the gap of amorphous Si₃N₄": {"HSE06": ["+1", "−1"], "HISS": ["+1", "−1"], "TASK": ["+1", "−1"], "r²SCAN": ["+1", "−1"]}, "charge_transition_levels": [{"charges": "+1/0", "eV": {"HSE06": 2.63, "HISS": 3.21, "TASK": 2.11, "r²SCAN": 1.83}, "against amorphous Si₃N₄": {"in the gap": ["HSE06", "HISS", "TASK", "r²SCAN"]}, "in_HSE06": {"both_charges_can_be_the_lowest": false, "mass_weighted_distortion_angstrom_root_u": 5.3, "from the edges of amorphous Si₃N₄, eV": {"over_valence": 2.63, "under_conduction": 1.82}, "from the edges of amorphous SiO₂, eV": {"over_valence": 4.96, "under_conduction": 2.51}, "at the fixed atoms of charge 0": {"vertical_level_eV": -0.14, "relaxation_energy_eV": 2.77}, "eV in a cell of twice the area": 2.63}}, {"charges": "+1/−1", "eV": {"HSE06": 2.44, "HISS": 3.03, "TASK": 2.0, "r²SCAN": 1.76}, "against amorphous Si₃N₄": {"in the gap": ["HSE06", "HISS", "TASK", "r²SCAN"]}, "in_HSE06": {"both_charges_can_be_the_lowest": true, "mass_weighted_distortion_angstrom_root_u": 10.3, "note": "The two charges differ in their bonds, so the distortion and any relaxation energy include that rebonding, which may have a barrier.", "from the edges of amorphous Si₃N₄, eV": {"over_valence": 2.44, "under_conduction": 2.0}, "from the edges of amorphous SiO₂, eV": {"over_valence": 4.78, "under_conduction": 2.69}, "eV in a cell of twice the area": 2.44}}, {"charges": "0/−1", "eV": {"HSE06": 2.26, "HISS": 2.85, "TASK": 1.9, "r²SCAN": 1.68}, "against amorphous Si₃N₄": {"in the gap": ["HSE06", "HISS", "TASK", "r²SCAN"]}, "in_HSE06": {"both_charges_can_be_the_lowest": false, "mass_weighted_distortion_angstrom_root_u": 6.0, "note": "The two charges differ in their bonds, so the distortion and any relaxation energy include that rebonding, which may have a barrier.", "from the edges of amorphous Si₃N₄, eV": {"over_valence": 2.26, "under_conduction": 2.18}, "from the edges of amorphous SiO₂, eV": {"over_valence": 4.6, "under_conduction": 2.88}, "at the fixed atoms of charge 0": {"vertical_level_eV": 4.23, "relaxation_energy_eV": 1.97}, "eV in a cell of twice the area": 2.25}}], "U = E(q+1) + E(q−1) − 2E(q), in eV, by q": {"0": {"HSE06": -0.37, "HISS": -0.37, "TASK": -0.21, "r²SCAN": -0.14}}, "charge_states": [{"charge": "+1", "formation_energy_eV": {"HSE06": 1.08, "HISS": 0.66, "r²SCAN": 1.91}, "in_HSE06": {"net_spin_moment_mu_B": 0, "atoms": [{"atom": "P265", "bonds_angstrom": {"O192": 1.54, "O231": 1.543, "O238": 1.555, "N20": 1.609}, "bond_angles_degrees": [97.5, 102.5, 106.4, 114.0, 115.6, 121.3], "iao_charge": 2.13}], "new_bonds_angstrom": {"N20–P265": 1.61, "O192–P265": 1.54, "O231–P265": 1.54, "O238–P265": 1.56}, "largest_move_of_a_host_atom_angstrom": {"within 5 Å": 0.16, "beyond": 0.06}, "included_correction_for_periodic_images_eV": 0.15, "near_atoms_angstrom": {"P265": [0.07, -0.01, 0.21], "O231": [-0.92, -0.78, -0.68], "O238": [1.16, 0.92, -0.4], "O192": [0.82, -1.23, 0.79], "N20": [-0.63, 0.95, 1.3], "Si137": [-1.01, -2.56, -0.77], "Si180": [2.27, 1.62, 0.72], "O228": [-1.15, 2.57, -0.67], "Si179": [-1.39, 2.46, 0.91], "Si112": [1.05, -1.64, 2.35], "O261": [2.56, 0.39, 1.73], "O204": [1.55, -0.96, -2.56], "Si177": [-0.93, 0.65, 2.96], "N41": [0.28, -0.51, 3.32], "O223": [0.27, -2.97, -1.6], "Si160": [0.69, -2.26, -2.98], "O208": [0.12, -2.93, 2.62]}}, "change of HSE06's formation energy in a cell of twice the area, eV": 0.0, "higher_forms_without_the_electronic_search": {"r²SCAN": [{"eV_higher": 0.47, "net_spin_moment_mu_B": 0, "new_bonds_angstrom": {"N20–P265": 1.65, "O192–P265": 1.57, "O231–P265": 1.46, "O238–P265": 1.59}, "broken_bonds_angstrom": {"Si137–O231": 3.33}}, {"eV_higher": 1.26, "net_spin_moment_mu_B": 0, "new_bonds_angstrom": {"N20–P265": 1.61, "Si137–O192": 1.68, "O228–P265": 1.76, "O231–P265": 1.44, "O238–P265": 1.54}, "broken_bonds_angstrom": {"Si137–O231": 2.87}}]}}, {"charge": "0", "formation_energy_eV": {"HSE06": 3.7, "HISS": 3.87, "r²SCAN": 3.73}, "in_HSE06": {"net_spin_moment_mu_B": 1, "atoms": [{"atom": "P265", "bonds_angstrom": {"O192": 1.595, "N20": 1.685, "O238": 1.699, "O231": 1.705}, "bond_angles_degrees": [90.7, 93.5, 94.5, 101.0, 109.6, 162.0], "iao_charge": 1.65}], "new_bonds_angstrom": {"N20–P265": 1.68, "O192–P265": 1.59, "O231–P265": 1.71, "O238–P265": 1.7}, "largest_move_of_a_host_atom_angstrom": {"within 5 Å": 0.67, "beyond": 0.13}, "hirshfeld_spins": {"P265": 0.53, "O231": 0.17, "O238": 0.12}, "hyperfine_couplings_MHz": [{"atom": "P265", "isotope": "P-31", "isotropic": 3315.3, "principal_values": [3142.8, 3170.5, 3632.6]}, {"atom": "O238", "isotope": "O-17", "isotropic": -187.9, "principal_values": [-222.4, -171.5, -169.8]}, {"atom": "O231", "isotope": "O-17", "isotropic": -127.8, "principal_values": [-184.0, -100.2, -99.1]}, {"atom": "Si180", "isotope": "Si-29", "isotropic": -58.6, "principal_values": [-68.6, -53.7, -53.5]}], "localised_orbitals": [{"eV": 0.55, "spin": "up", "filling": 1.0, "share_on_the_near_atoms": 0.93, "largest_shares": {"P265": 0.45, "O231": 0.19, "O238": 0.13}}, {"eV": 3.74, "spin": "down", "filling": 0.0, "share_on_the_near_atoms": 0.9, "largest_shares": {"P265": 0.45, "O231": 0.15, "O238": 0.11}}], "included_correction_for_periodic_images_eV": 0.0, "near_atoms_angstrom": {"P265": [0.0, 0.0, 0.0], "O192": [0.99, -1.08, 0.62], "N20": [-0.62, 0.97, 1.23], "O238": [1.23, 1.1, -0.39], "O231": [-1.23, -1.17, -0.14], "Si112": [1.04, -1.61, 2.15], "Si180": [2.28, 1.66, 0.72], "Si179": [-1.37, 2.46, 0.89], "O228": [-1.2, 2.64, -0.69], "Si137": [-1.17, -2.73, -0.68], "Si177": [-0.9, 0.63, 2.87], "O204": [1.54, -1.0, -2.48], "O261": [2.61, 0.49, 1.79], "N41": [0.29, -0.54, 3.23], "O223": [0.17, -2.99, -1.51], "Si160": [0.63, -2.28, -2.87], "O208": [0.12, -2.92, 2.36]}}, "change of HSE06's formation energy in a cell of twice the area, eV": 0.0, "higher_forms_without_the_electronic_search": {"r²SCAN": [{"eV_higher": 0.22, "net_spin_moment_mu_B": 1, "new_bonds_angstrom": {"N20–P265": 1.65, "O192–P265": 1.57, "O231–P265": 1.46, "O238–P265": 1.59}, "broken_bonds_angstrom": {"Si137–O231": 2.88}}, {"eV_higher": 0.8, "net_spin_moment_mu_B": 1, "new_bonds_angstrom": {"N20–P265": 1.67, "O192–P265": 1.58, "O231–P265": 1.58, "O238–P265": 1.46}, "broken_bonds_angstrom": {"Si180–O238": 3.32}}]}}, {"charge": "−1", "formation_energy_eV": {"HSE06": 5.96, "HISS": 6.72, "r²SCAN": 5.42}, "in_HSE06": {"net_spin_moment_mu_B": 0, "atoms": [{"atom": "P265", "bonds_angstrom": {"O192": 1.619, "O238": 1.652, "N20": 1.742}, "bond_angles_degrees": [94.2, 96.2, 103.8], "iao_charge": 1.21}], "new_bonds_angstrom": {"N20–P265": 1.74, "Si101–O231": 1.83, "O192–P265": 1.62, "O238–P265": 1.65}, "largest_move_of_a_host_atom_angstrom": {"within 5 Å": 1.69, "beyond": 0.17}, "localised_orbitals": [{"eV": 0.31, "spin": "both", "filling": 1.0, "share_on_the_near_atoms": 0.82, "largest_shares": {"P265": 0.4, "N20": 0.16, "O192": 0.06, "O238": 0.06}}], "included_correction_for_periodic_images_eV": 0.13, "near_atoms_angstrom": {"P265": [0.09, 0.11, -0.11], "O192": [1.05, -0.99, 0.6], "N20": [-0.56, 1.02, 1.23], "O238": [1.29, 1.21, -0.42], "O231": [-1.2, -2.0, 0.57], "Si112": [0.99, -1.64, 2.08], "Si179": [-1.36, 2.47, 0.9], "Si180": [2.31, 1.71, 0.73], "O228": [-1.21, 2.66, -0.69], "Si177": [-0.87, 0.64, 2.84], "O204": [1.58, -1.08, -2.42], "O261": [2.65, 0.55, 1.79], "N41": [0.28, -0.56, 3.2], "Si137": [-1.19, -3.1, -0.59], "O223": [0.15, -3.13, -1.47], "Si160": [0.63, -2.34, -2.78], "O208": [0.16, -3.0, 2.37]}}, "change of HSE06's formation energy in a cell of twice the area, eV": -0.01, "higher_forms_without_the_electronic_search": {"HSE06": [{"eV_higher": 0.13, "net_spin_moment_mu_B": 0, "new_bonds_angstrom": {"N20–P265": 1.78, "O192–P265": 1.65, "O231–P265": 1.92, "O238–P265": 1.82}}], "r²SCAN": [{"eV_higher": 0.08, "net_spin_moment_mu_B": 0, "new_bonds_angstrom": {"N20–P265": 1.78, "O192–P265": 1.66, "O231–P265": 1.93, "O238–P265": 1.84}}, {"eV_higher": 0.12, "net_spin_moment_mu_B": 0, "new_bonds_angstrom": {"N20–P265": 1.75, "Si187–O231": 1.75, "O192–P265": 1.62, "O238–P265": 1.65}}]}}], "to_add_to_HSE06's_formation_energies_eV": {"with Si from amorphous SiO₂ that is in equilibrium with the element O": -8.58}, "agreement_of_the_functionals": {"formation_energies_of_one_sign": "3 of 3"}, "run_times": ["r²SCAN relaxation in our DFT code (264 atoms): 37 s on 16 vCPUs (AMD EPYC).", "search of the defect's forms with the learned potential PET-MAD, 2 runs (264 atoms): 288 to 395 s each on 16 vCPUs (AMD EPYC).", "r²SCAN single point with a search for lower states in our DFT code (264 atoms): 89 s on 16 vCPUs (AMD EPYC).", "r²SCAN rough single points on the proposed forms in our DFT code, 4 runs (264 atoms): 39 to 145 s each on 16 vCPUs (AMD EPYC 9755, Intel Xeon 6975P-C).", "r²SCAN relaxation in our DFT code, 16 runs (264 atoms): 10 to 24 s each on one H100.", "relaxations with a learned potential, and not DFT, 6 runs (264 atoms): 4 to 14 s each on one shared H100.", "r²SCAN single point with a search for lower states in our DFT code, 3 runs (264 atoms): 12 to 15 s each on one H100.", "HSE06 relaxation in our DFT code (264 atoms): 22 s on one H200.", "HSE06 single point with a search for lower states in our DFT code (264 atoms): 29 s on one H200.", "HSE06 relaxation in our DFT code, 7 runs (264 to 528 atoms): 14 to 60 s each on one H100.", "HSE06 single point with a search for lower states in our DFT code, 6 runs (264 atoms): 31 to 131 s each on one H100.", "HISS single point with a search for lower states in our DFT code, 3 runs (264 atoms): 44 to 52 s each on one H100.", "HISS single point with a search for lower states in our DFT code (264 atoms): 62 s on one H200.", "TASK single point with a search for lower states in our DFT code, 3 runs (264 atoms): 11 to 13 s each on one H100.", "TASK single point with a search for lower states in our DFT code (264 atoms): 92 s on 16 vCPUs (AMD EPYC).", "HSE06 relaxation in our DFT code (528 atoms): 490 s on 60 vCPUs (Intel Xeon)."]}